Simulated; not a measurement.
{"formula": "AgI3O8", "space_group": "Pnc2", "property": "point defect", "of": {"defect": "S on O's site", "site": ["O", "4c", 0.079, 0.2454, 0.4124]}, "method": {"name": "r²SCAN supercell at one k-point, searched from several starting structures in PBEsol, corrected for its size, and set against HSE06's band edges", "program": "VASP 6.6.1, with our DFT code for the band edges and the permittivity, and pydefect 0.10.1 for the correction"}, "notes": ["The band edges are HSE06's, by our DFT code, 3.7 eV apart. Aligned by the mean electrostatic potential, HSE06's valence-band top lies 0.85 eV below r²SCAN's, and its conduction-band bottom 0.33 eV above r²SCAN's, whose gap is 2.55 eV with the supercell's settings. These values leave out spin–orbit coupling, which narrows the ground state's gap by 0.22 eV. Unless it is said below, a deep level stays put while those edges move, so its depth changes by that edge's shift.", "An electron that might trap itself beside it wasn't sought. Only the nearest neighbours are listed, so longer bonds may be left out.", "The remaining notes are on the crystal's structure and ground state.", "r²SCAN puts Cu's and Ag's filled d levels too high, so such a compound's gap is typically 0.8 to 1.5 eV too narrow, and can close.", "With spin–orbit coupling a gap in r²SCAN is usually too narrow, so it needn't be nearer the real one than the gap without."], "caution": "Some of these results are doubtful; see the notes after them.", "structure": {"cell": {"a": 8.19, "b": 8.168, "c": 11.74}, "sites": [["Ag", "2a", 0, 0, 0], ["Ag", "2b", 0.5, 0, 0.028], ["I", "2a", 0, 0, 0.5731], ["I", "2b", 0.5, 0, 0.4507], ["I", "4c", 0.2542, 0.2192, 0.8221], ["I", "4c", 0.2717, 0.7445, 0.705], ["O", "4c", 0.0526, 0.1655, 0.67], ["O", "4c", 0.079, 0.2454, 0.4124], ["O", "4c", 0.2348, 0.5689, 0.6152], ["O", "4c", 0.2336, 0.5903, 0.0877], ["O", "4c", 0.2755, 0.0031, 0.8461], ["O", "4c", 0.3331, 0.5445, 0.8531], ["O", "4c", 0.4188, 0.2387, 0.4379], ["O", "4c", 0.4876, 0.7382, 0.1822]], "relaxed_in": "r²SCAN", "starting_structure": "a measured one from the Crystallography Open Database"}, "values": {"stable_charges": null, "transition_levels": null, "formation_energy_with_fermi_level_at_valence_band_top_eV": null, "formation_energy_with_fermi_level_in_mid_gap_eV": null}, "ground_state": {"method": "r²SCAN", "program": "our DFT code", "energy_above_hull_meV_per_atom": 0, "magnetic_order": "none"}, "notes_on_the_results": {"notes": ["Charges from +4 to −4 were calculated, in a supercell of 96 atoms whose images lie 11.6 Å apart. There, at one mean-value k-point, away from Γ, VASP relaxed 32 defect structures with PBEsol, and then, with r²SCAN, the best at each charge that the defect held. A relaxation stops, often at its first step in the second functional, once it is predicted to gain under 4 meV more in the first or 8 meV in the second, and that gain is counted. One that runs out of steps may have up to 50 meV left. The size correction (after Kumagai and Oba) uses a static permittivity of 8 to 22 by axis. Of three sites it is on the one that is lowest at a charge of 0, by 0.28 and 0.46 eV in PBEsol. Its other charges were started only there, and on another site its levels may differ. Of the eight sites that O has, only three were calculated.", "The defect's levels aren't settled, since at a charge of +4 a run didn't finish or didn't settle.", "The study goes on without counting those runs of the defect, so none of the numbers below is settled. That leaves no calculated state at a charge of +4, though one there may be stable. It may lie far lower, so any formation energy below may be far too high, and any charge beyond those that were calculated is a guess. As the Fermi level rises through the gap, the defect's charge goes from +3 to +1, then 0, then −3, then −4. (+3/+1) lies 0.68 eV above the valence-band top and 3.04 eV below the conduction-band bottom. It takes more than one electron at once (negative U), and there the charge +2 lies 0.29 eV higher. (+1/0) lies 0.84 eV above the valence-band top and 2.89 eV below the conduction-band bottom: its hole traps itself on a single Ag (one with 3 O and 1 S neighbours). That comes from the closed shell's own orbital, counted from the band edge, which avoids the self-interaction that spreads such a carrier. This level moves with that edge, so HSE06's shift is no part of its depth. This study doesn't try the perfect crystal, which may trap a hole as deeply by itself. (0/−3) lies 2.27 eV above the valence-band top and 1.46 eV below the conduction-band bottom. It takes more than one electron at once (negative U), and there the charge −1 lies 0.47 eV higher and −2 lies 0.04 eV higher. (−3/−4) lies 2.36 eV above the valence-band top and 1.37 eV below the conduction-band bottom.", "At a charge of 0, it has 1 I at 2.28 Å and 1 Ag at 2.46 Å, where O had 1 I at 1.81 Å and 1 Ag at 2.41 Å, and lies 0.4 Å off the site. At a charge of −3, with one unpaired electron and 69% of the atoms' spin on one S and one I, it has 1 I at 2.34 Å and 1 Ag at 2.43 Å, where O had 1 I at 1.81 Å and 1 Ag at 2.41 Å (of which 1 I is now 2.92 Å away), and lies 0.9 Å off the site, and one I atom has moved 1.0 Å towards the defect's site. At a charge of +3, with one unpaired electron and 68% of the atoms' spin on one S and one O, it has 1 O at 1.60 Å, where O had 1 I at 1.81 Å (of which 1 I is now 2.65 Å away), and lies 1.1 Å off the site, and one Ag atom has moved 0.8 Å away from the defect's site. At a charge of −4, it has 1 I at 2.24 Å and 1 Ag at 2.47 Å, where O had 1 I at 1.81 Å and 1 Ag at 2.41 Å (of which 1 I is now 3.22 Å away), and lies 0.4 Å off the site, and one I atom has moved 1.5 Å away from the defect's site. At a charge of +1 the defect has the trapped hole. 57% of its orbital is on one Ag, with 16% on one S nearby. The Ag's 3 bonds to O, of 2.36 to 2.47 Å, shorten by between 0.02 and 0.12 Å, and its bond to S, of 2.46 Å, shortens by 0.03 Å. The Ag moves 0.43 Å relative to those neighbours.", "Formation energy, not settled: 7.01 eV with the Fermi level in mid-gap (4.81 eV at the valence-band top and 1.26 eV at the conduction-band bottom), with chemical potentials, counted from the elements at 0 K, of −5.30 eV for S and 0.00 eV for O, in equilibrium with solid AgIO₃ from the Materials Project and solid Ag₂SO₄ from the Materials Project. By these energies the crystal can't form from I₂ and O₂ at 1000 K and 1 bar (−1.06 eV for I and −1.10 eV for O), so the growth that needs the least of those gases is taken, whether or not it is the best.", "At a charge of −3 the defect can capture a hole from the valence-band top, which frees 2.23 eV. Its luminescence isn't settled, since its levels aren't, so these numbers are only for information. The atoms then move, by 13.7 amu^½ Å in mass-weighted distance, and give 0.93 eV to phonons, so the emission peaks at 1.30 eV. Of that relaxation, 0.22 eV is the correction for the cell's size, mostly for the ions' polarisation beyond it. The motion and its forces are only those within the cell. By the forces that set off that motion, the phonons' mean energy is 31 meV, and so the Huang–Rhys factor is 30. That makes the band 0.40 eV wide at half its height in the cold, and 0.55 eV at 300 K. The two states' parabolas cross 0.45 eV up, which is the classical barrier to capture without light. Any error in HSE06's gap passes into these energies. This capture is at the level (−2/−3), 2.23 eV above the valence-band top and 1.50 eV below the conduction-band bottom. That isn't among the levels above, since the state at a charge of −2 misses being stable by 0.04 eV where it comes nearest. In that state, it has 2 I at 2.44 to 2.49 Å, 1 Ag at 2.48 Å and 1 O at 2.91 Å, where O had 1 I at 1.81 Å, 1 Ag at 2.41 Å and 1 O at 2.95 Å, and lies 0.6 Å off the site, and 2 O atoms have moved 0.7 to 0.8 Å off their sites.", "At a charge of +4 and −4 at least one starting structure didn't settle, or rearranged the whole cell, and is left out.", "The remaining notes are on the crystal's structure and ground state.", "The ground state's band edges weren't searched for again with spin–orbit coupling, so its gap with that may be too wide."], "on_the_method": {"known_error": "This sort of defect wasn't checked systematically, but donors' levels deeper than 0.1 eV were 0.4 eV from measured ones on average, and anion vacancies' 0.6 eV; formation energies were 0.5 eV off for Schottky and Frenkel pairs, nearly all in halides, and a like calculation of neutral oxygen vacancies was 0.8 eV off."}}, "run_times": {"this_property": ["Our DFT code, r²SCAN single point (48 atoms, 18 k-points): 40 s on 4 vCPUs (AMD EPYC).", "Our DFT code, HSE06 single point with band energies (48 atoms, 18 k-points, bands at 2 k-points): 9.1 min on 32 vCPUs (AMD EPYC).", "Our DFT code, r²SCAN single point with band energies (48 atoms, 24 k-points, bands at 4 k-points): 23 s on 16 vCPUs (AMD EPYC).", "Our DFT code, r²SCAN DFPT Γ-point phonons, permittivity and Born charges with their ground state (48 atoms, 24 k-points, further k-points of its own for the field's response): 8.5 min on 16 vCPUs (AMD EPYC).", "pydefect, finite-size charge corrections, 41 runs: 2 to 12 s each on 4 vCPUs, summing to 2.5 min.", "Its runs, timed or not, include those on the perfect crystal, and any on an element, but not those behind its hull of competing phases."]}}